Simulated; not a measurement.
{"formula": "Yb(HF)(BF4)2F", "space_group": "P2_1/m", "property": "effective masses", "method": {"name": "r²SCAN without spin–orbit coupling or phonons, as the bare bands' conductivity masses, averaged over each edge's carriers at 300 K", "program": "The DFT code and BoltzTraP2 26.3.1"}, "notes": ["A carrier's mass is the harmonic mean over directions.", "The distance to the next band is the least at one k-point, among the states within 0.1 eV of the edge.", "A density-of-states mass is that of one band with both spins which would hold as many carriers.", "Spin–orbit coupling on its heavy atoms can change the masses markedly.", "The moments are held in their order, which a real crystal may have lost at 300 K. Another order, even of nearly the same energy, can halve or double a heavy mass.", "Values are capped at 50 mₑ. A heavier mass is only rough, and the interpolation's noise can make it far too light.", "Coordinates of k are in the reciprocal axes of the conventional cell.", "The remaining notes are on the crystal's structure and ground state.", "r²SCAN binds trivalent Yb too weakly, by about 0.6 eV for each Yb atom beyond its usual error, and divalent YbCl₂ by 0.4, in our tests against measurement. It also puts Yb's filled 4f levels too high, which narrows the gap of a compound of divalent Yb or closes it.", "Beside the open 4f shell of trivalent Ce, Eu or Yb, the gap in r²SCAN usually opens at the 4f levels, and was 4 to 8 times too narrow in our tests on five oxides.", "With spin–orbit coupling a gap in r²SCAN is usually too narrow, so it needn't be nearer the real one than the gap without.", "r²SCAN can choose the wrong magnetic order, or give one to a crystal that really has none."], "caution": "Some of these results are doubtful; see the notes after them.", "structure": {"cell": {"a": 6.902, "b": 5.579, "c": 8.572, "beta": 113.14}, "sites": [["Yb", "2e", 0.2263, 0.25, 0.1532], ["B", "2e", 0.4223, 0.25, 0.81], ["B", "2e", 0.742, 0.25, 0.5513], ["H", "2e", 0.9379, 0.25, 0.3493], ["F", "2a", 0, 0, 0], ["F", "2e", 0.2721, 0.25, 0.8829], ["F", "2e", 0.3331, 0.25, 0.6385], ["F", "2e", 0.5656, 0.25, 0.3993], ["F", "2e", 0.9238, 0.25, 0.5186], ["F", "2e", 0.9358, 0.25, 0.2364], ["F", "4f", 0.2579, 0.5461, 0.352], ["F", "4f", 0.4457, 0.5448, 0.1299]], "relaxed_in": "r²SCAN", "starting_structure": "a guess, made by putting other elements into another crystal's structure, and relaxing or resizing it with learned potentials"}, "values": {"electron_mass_mₑ": "over 50", "electron_masses_by_direction_mₑ": {"along b": 23, "at 2° from [101]": "over 50", "at 11° from [10−1]": "over 50"}, "electron_density_of_states_mass_mₑ": 17, "effective_density_of_conduction_states_at_300_K_per_cm3": 1.7e+21, "conduction_bottom_at": "zone-boundary point k = (0.5, 0, −0.5)", "distance_to_the_next_conduction_band_of_its_spin_eV": 0.0, "distance_to_the_conduction_bottom_of_the_other_spin_eV": "over 5", "hole_mass_mₑ": "over 50", "hole_masses_by_direction_mₑ": {"along b": 20, "along a": "over 50", "normal to the ab plane": "over 50"}, "hole_density_of_states_mass_mₑ": 15, "effective_density_of_valence_states_at_300_K_per_cm3": 1.5e+21, "valence_top_at": "Γ", "distance_to_the_next_valence_band_of_its_spin_eV": 0.0, "distance_to_the_valence_top_of_the_other_spin_eV": 0.73}, "ground_state": {"method": "r²SCAN", "program": "dft", "energy_above_hull_meV_per_atom": 0, "magnetic_order": "ferromagnetic", "kind_of_order_is_decided_in_this_method": false}, "notes_on_the_results": {"notes": ["The conduction band comes within 0.02 eV of its bottom at Γ too.", "Electrons, whose edge lies at the zone-boundary point k = (0.5, 0, −0.5): 23.0 mₑ along b, 1100 at 2° from [101] and over 4600 at 11° from [10−1], with a harmonic mean of 67. Their band comes within 0.02 eV of that edge at Γ, where the gap counts as direct. Their density-of-states mass, that of one band with both spins which would hold as many carriers as all their valleys do, is 16.9 mₑ. At the edge's own wavevector, the next band of its spin lies 0.13 eV higher. Among the states within 0.1 eV of the edge, that vertical distance falls to zero. The other spin's edge lies about 7.30 eV higher.", "Holes, whose edge lies at Γ: 20.3 mₑ along b, 250 along a and 3000 normal to the ab plane, with a harmonic mean of 56. Their density-of-states mass, that of one band with both spins which would hold as many carriers as all their valleys do, is 15.5 mₑ. At the edge's own wavevector, the next band of its spin lies 0.04 eV lower. Among the states within 0.1 eV of the edge, that vertical distance falls to zero. The other spin's edge lies about 0.73 eV lower.", "HSE06 puts the conduction bottom at zone-boundary point k = (0, 0, 0.5), so the electrons' masses may differ from these.", "HSE06 puts the valence top at zone-boundary point k = (0, 0, 0.5), so the holes' masses may differ from these.", "The gap of these bands, 1.07 eV, is well under HSE06's, 5.84, so their edges may be other states than the real ones, or have other shapes.", "A check of the slopes at some points suggests that the interpolation makes the electrons about 8% too light.", "The remaining notes are on the crystal's structure and ground state.", "The magnetic order is undecided, since the lowest states are too close to rank with confidence.", "The gap depends on the order: in r²SCAN and on the same k-points, another state, with opposed spins and no net moment, has a gap that is 0.12 eV wider."], "on_the_method": {"known_error": "We have no test on magnets or on bands as narrow as its electrons' and holes', whose masses depend strongly on the functional, and whose real carriers often hop as small polarons."}}, "run_times": {"this_property": ["r²SCAN single point with band energies, 5 runs (28 atoms, 144 k-points, spin-polarised): from 27 s (bands at 1 k-point) to 2.1 min (bands at 320 k-points) on 16 vCPUs (Intel Xeon), summing to 6.0 min.", "BoltzTraP2, band interpolation and Boltzmann transport (28 atoms, 8 bands, 79 irreducible k-points): 6 s on 4 vCPUs (AMD EPYC).", "Together these used 97 vCPU-minutes."]}}